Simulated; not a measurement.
{"formula": "Ba2YbTaO6", "space_group": "Fm-3m", "property": "the electronic and static permittivities, Born charges and optical vibrations at Γ", "method": {"name": "the dielectric response, starting from the crystal as relaxed in r²SCANh", "program": "our DFT code", "as_run": ["A magnet's response isn't set up here in r²SCANh, so the crystal was relaxed again in r²SCAN. Its cell is then 0.5% larger, and its gap on the k-mesh is 0.89 eV."], "in_general": "Perturbation theory gives the electronic permittivity and, except in most magnets, the Born charges. Where it can't take the ground state's functional, another stands in. Harmonic vibrations give the ions' part. Against measurements, r²SCAN's electronic permittivity was typically 5% off (HSE06's 2%), at worst 31% high or 66% low, and the top frequency 3%. Across 120 crystals, r²SCAN's static permittivity was typically 4% off below 20, and 21% above. Our DFT code gives the electrons' response and force constants. A repeat uses VASP. Our own scripts take slopes where runs give only forces or Berry phases, impose symmetry and sum rules, find the modes, and apply Gonze and Lee's formulas."}, "structure": {"cell": {"a": 8.385}, "sites": [["Ba", "8c", 0.25, 0.25, 0.25], ["Yb", "4a", 0, 0, 0], ["Ta", "4b", 0.5, 0.5, 0.5], ["O", "24e", 0.2627, 0, 0]], "relaxed_in": "r²SCANh", "starting_structure": "a measured one from the Crystallography Open Database"}, "values": {"electronic_permittivity": null, "static_permittivity": null, "refractive_index": null, "birefringence": null, "lowest_optical_vibration_at_Γ_in_cm⁻¹": null, "highest_vibration_at_Γ_without_the_longitudinal_shift_in_cm⁻¹": null, "highest_vibration_at_Γ_with_the_longitudinal_shift_in_cm⁻¹": null}, "notes_on_the_results": {"notes": ["Permittivity: no result. A magnet's response isn't set up here in r²SCANh, so the crystal was relaxed again in r²SCAN. Its cell is then 0.5% larger, and its gap on the k-mesh is 0.89 eV. This run in r²SCAN, on its own k-mesh, didn't regain the gap that the ground state's run has."]}, "run_times": {"this_calculation": ["Our DFT code, r²SCAN relaxation, 2 runs (10 atoms, spin-polarised): 26 s (5×5×5 k-mesh, 8 steps) and 36 s (7×7×7 k-mesh, 2 steps) on 16 vCPUs (AMD EPYC).", "Our DFT code, r²SCAN single point (10 atoms, 400 k-points, spin-polarised): 88 s on 4 vCPUs (Intel Xeon).", "Our DFT code, r²SCAN single point with band energies, 2 runs (10 atoms, 7×7×7 k-mesh, spin-polarised): 32 s (bands at 102 k-points) and 51 s (bands at 40 k-points) on 16 vCPUs (Intel Xeon).", "Our DFT code, r²SCAN finite-difference Γ-point phonons with their ground state, stopped by an error (10 atoms, 196 k-points, spin-polarised): 18 s on 16 vCPUs (Intel Xeon).", "Together these used 49 vCPU-minutes."]}}